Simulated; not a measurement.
{"formula": "Y3Ga5SnO14", "space_group": "P321", "property": "piezoelectric response", "method": {"name": "r²SCAN, from the Berry phases and stresses of strained cells, the Born charges and the vibrations at Γ, at 0 K", "program": "dft", "known_error": "In our tests of r²SCAN on three crystals like wurtzite, d₃₃ was 2 to 20% from the measured one, and a soft crystal's coefficients, or those whose electrons' and atoms' parts largely cancel, can be much further off."}, "notes": ["The values leave out spin–orbit coupling.", "The remaining notes are on the crystal's structure and ground state.", "The gap in r²SCAN is typically 20 to 30% too narrow, by our tests."], "structure": {"cell": {"a": 7.997, "c": 5.099}, "sites": [["Y", "3e", 0.4266, 0, 0], ["Ga", "2d", "1/3", "2/3", 0.4647], ["Ga", "3f", 0.7554, 0, 0.5], ["Sn", "1a", 0, 0, 0], ["O", "2d", "1/3", "2/3", 0.8188], ["O", "6g", 0.0721, 0.2303, 0.7535], ["O", "6g", 0.1334, 0.6714, 0.2889]], "relaxed_in": "r²SCAN", "starting_structure": "a guess, made by putting other elements into another crystal's structure, and relaxing or resizing it with learned potentials"}, "values": {"largest_longitudinal_e_C_per_m2": null, "largest_longitudinal_d_pC_per_N": null, "largest_shear_d_pC_per_N": null, "size_of_hydrostatic_d_pC_per_N": null, "largest_longitudinal_g_mV_m_per_N": null, "largest_thickness_coupling_k2_percent": null, "largest_shear_thickness_coupling_k2_percent": null, "largest_clamped_film_e31f_C_per_m2": null, "largest_harvesting_figure_GPa": null, "e_C_per_m2": null, "d_pC_per_N": null}, "ground_state": {"method": "r²SCAN", "program": "dft", "energy_above_hull_meV_per_atom": 64, "magnetic_order": "none"}, "notes_on_the_results": {"notes": ["No reliable coefficients were found. A vibration at Γ is imaginary, at 60i cm⁻¹, so in r²SCAN the crystal would distort, unless zero-point motion or heat holds it. The response to a strain is given only at a minimum. That vibration's kinetic energy is 66% O and 32% Y. Moving the atoms along the vibration at 60i cm⁻¹ would lower the space group to P3."]}, "run_times": {"this_property": ["r²SCAN DFPT Γ-point phonons, permittivity and Born charges with their ground state (23 atoms, 36 k-points, further k-points of its own for the field's response): 65 s on 16 vCPUs (Intel Xeon)."]}}